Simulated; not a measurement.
{"formula": "Pd6InAl", "space_group": "P4/mmm", "property": "Bader charges", "method": {"name": "r²SCAN, with Bader's analysis of the density", "program": "our DFT code", "known_error": "In our tests on over 100 crystals, our DFT code's and VASP's mean charges of an element differed by 0.01 e in the median, and by about 0.3 e at most, in perchlorates, where our DFT code's match a calculation with all the electrons."}, "notes": ["Sites are numbered by element in the order of the structure's list, and are given only where an element's atoms differ by 0.05 e or more.", "A Bader charge is not an oxidation state: in a salt it's usually smaller, and in an alloy it also counts how the atoms share the space.", "Our own script averages the atoms' charges, and gives any maximum of the density on a bond between two like atoms of a non-metal or metalloid to those atoms.", "Electrons between the atoms, as in an electride, count as an atom's unless the density has a maximum there."], "structure": {"cell": {"a": 3.944, "c": 7.844}, "sites": [["Pd", "1a", 0, 0, 0], ["Pd", "1b", 0, 0, 0.5], ["Pd", "4i", 0, 0.5, 0.2621], ["In", "1c", 0.5, 0.5, 0], ["Al", "1d", 0.5, 0.5, 0.5]], "relaxed_in": "r²SCAN", "starting_structure": "a calculated one from the Alexandria database"}, "values": {"mean_charges_e": {"Pd": -0.44, "In": 0.84, "Al": 1.77}, "charges_of_unlike_sites_e": {"Pd1": -0.32, "Pd2": -0.46, "Pd3": -0.46}, "mean_basin_volumes_Å3": {"Pd": 16.7, "In": 14.6, "Al": 7.2}}, "ground_state": {"method": "r²SCAN", "program": "our DFT code", "energy_above_hull_meV_per_atom": 41, "magnetic_order": "none"}, "run_times": {"this_property": ["Our DFT code, r²SCAN single point with Bader charges (8 atoms, 810 k-points): 24 s on 4 vCPUs (AMD EPYC)."]}}